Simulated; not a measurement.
{"formula": "Sc6RuAs2", "space_group": "P-62m", "property": "magnetic ordering temperature, exchange couplings and magnons", "method": {"name": "r²SCAN linear response, with a classical Monte Carlo", "program": "The DFT code and UppASD 6.0.2"}, "notes": ["The spins are turned slightly, with all the electrons free to relax, and the energy is mapped on E = −Σ J e·e over pairs of unit vectors, so a positive J favours parallel spins.", "The response is on a k-mesh of 540 points, with 102 empty bands and a smearing of 0.1 eV.", "The model leaves out anisotropy, which can hold a collinear order against a small gain.", "The Curie–Weiss temperature is much rougher than an ordering temperature, and can have the wrong sign where couplings compete.", "A coupling's neighbours are the number of such pairs that an atom of its first site has, on average.", "An element's sites are numbered as they come in the structure."], "caution": "Some of these results are doubtful; see the notes after them.", "structure": {"cell": {"a": 7.337, "c": 3.889}, "sites": [["Sc", "3f", 0.406, 0, 0], ["Sc", "3g", 0.7546, 0, 0.5], ["Ru", "1a", 0, 0, 0], ["As", "2d", "1/3", "2/3", 0.5]], "relaxed_in": "r²SCAN", "starting_structure": "a calculated one from the Open Quantum Materials Database"}, "values": {"curie_temperature_K": null, "mean_field_temperature_K": null, "curie_weiss_temperature_K": 76, "model_keeps_the_order": false, "magnon_bandwidth_meV": null, "mean_spins_with_what_they_induce_μB": {"Sc1": 0.48}, "chief_couplings": [{"pair": "Sc1–Sc1", "distance_Å": 3.86, "neighbours": 1.33, "spins": "parallel", "J_meV": 3.5}, {"pair": "Sc1–Sc1", "distance_Å": 3.86, "neighbours": 2.67, "spins": "opposed", "J_meV": 1.2}, {"pair": "Sc1–Sc1", "distance_Å": 3.89, "neighbours": 1.33, "spins": "parallel", "J_meV": 9.6}, {"pair": "Sc1–Sc1", "distance_Å": 3.89, "neighbours": 0.667, "spins": "parallel", "J_meV": 2.1}, {"pair": "Sc1–Sc1", "distance_Å": 5.16, "neighbours": 1.33, "spins": "opposed", "J_meV": -3.3}, {"pair": "Sc1–Sc1", "distance_Å": 5.16, "neighbours": 0.667, "spins": "parallel", "J_meV": -2.3}, {"pair": "Sc1–Sc1", "distance_Å": 5.48, "neighbours": 2.67, "spins": "parallel", "J_meV": 1.3}, {"pair": "Sc1–Sc1", "distance_Å": 5.48, "neighbours": 5.33, "spins": "opposed", "J_meV": 0.4}, {"pair": "Sc1–Sc1", "distance_Å": 6.46, "neighbours": 4, "spins": "67% opposed", "J_meV": -0.9}, {"pair": "Sc1–Sc1", "distance_Å": 7.34, "neighbours": 6, "spins": "parallel", "J_meV": {"from": -1.3, "to": 0.8}}]}, "ground_state": {"method": "r²SCAN", "program": "dft", "energy_above_hull_meV_per_atom": 18, "magnetic_order": "ferromagnetic", "kind_of_order_is_decided_in_this_method": false}, "notes_on_the_results": {"notes": ["No d or f shell in it has a moment of over 0.25 μB, so the model takes the atoms with the largest moments for its spins. Such moments needn't act as rigid spins, so its temperatures may be far off.", "In this calculation it is a metal.", "All of one atom's couplings add up to: Sc1 +21.5 meV. In such a sum each counts as positive where it favours this order. The model fades them out between 7 and 14 Å, and each sum is of the faded ones, though the chief couplings are given whole. Pairs that the crystal's symmetry relates have different couplings in this order, which no Heisenberg model on a rigid lattice would give. The couplings are therefore averaged, and then add up to: Sc1 +10.8 meV. In the model, parallel spins lie 4.8 meV per spin below this order, with the structure held.", "Cooled in UppASD, the model ends in a spiral or canted state, 5.9 meV per spin below this order. That gain is 52.0% of the cooled state's energy. In that state the Sc1–Sc1 pairs at 3.86 Å that are opposed in this order have a mean cosine of +0.49, and the Sc1–Sc1 pairs at 5.48 Å that are opposed in this order have a mean cosine of +0.49. That is for the averaged couplings. With those that were calculated, a small turn lowers this order's energy markedly, so a canted state or another order may lie lower.", "In a classical Monte Carlo (UppASD) the cooled state orders at 21 K, against 88 K in mean field. Since that state isn't the collinear order that was calculated, neither of its temperatures is given as a value. Couplings from small turns may not hold so far from the calculated order, so they suggest only that turning some spins would lower it. Moments this small change their size as they turn, which the model leaves out, so the temperatures may be wrong by a factor of two or more. In a ferrimagnet the Curie–Weiss temperature describes only the susceptibility far above the transition, and says little about the transition itself.", "The remaining notes are on the crystal's structure and ground state.", "The magnetic order is undecided, since the lowest states are too close to rank with confidence. DFT often gives a metal weak moments that the real one lacks, so this one's may not be real.", "In its magnetic order, a distortion shifts atoms by up to 0.08 Å, which is averaged out in the structure that is given."]}, "run_times": {"this_property": ["r²SCAN single point (9 atoms, 105 k-points, spin-polarised, light settings): 26 s on 4 vCPUs (AMD EPYC).", "r²SCAN single point with exchange couplings (9 atoms, 540 k-points, spin-polarised): 34 min on 16 vCPUs (AMD EPYC).", "UppASD, classical Heisenberg Monte Carlo temperature scan with the model's ground state (3 spins and 291 couplings per cell, supercells of some thousands of spins): 51 s on 16 vCPUs (Intel Xeon).", "Together these used 9.3 vCPU-hours."]}}